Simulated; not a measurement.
{"formula": "Nb14FePt", "space_group": "P4/mmm", "property": "magnetic ground state among collinear orders", "method": {"name": "r²SCAN", "program": "dft", "known_error": "On metals of V to Ni other than oxides and halides in our tests, it told rightly whether a magnet has a net moment or is an antiferromagnet in 82 of 96, made strong magnets' net moments 14% too large on average, and gave moments to 13 of 22 that have no magnetic order. Its competing phases and elements may have used any of our builds. Put on one zero, their energies agreed within 0.13 meV per atom in nine of ten, but about one magnetic run in fifty ended in another state."}, "notes": ["The moments are spins alone, and a site's is that within a sphere whose radius is about 0.4 of its atom's shortest bond.", "A label such as Nb1 counts that element's sites, in the structure's order.", "The values with spin–orbit coupling rest on a further run, with no atom moved and the spins started along c. All the others leave it out.", "Moments that are too large can reverse the polarisation's sign, as they do in iron.", "r²SCAN puts the magnetic metals Cr, Fe and Co too low in energy beside many of their compounds, so one that has been made can seem unstable, most of all where that element is among its competing phases.", "In our tests r²SCAN made most magnetic metals' net moments too large, a few by over half. A weak moment can be several times too large, and even a large one may not be real."], "caution": "Some of these results are doubtful; see the notes after them.", "structure": {"cell": {"a": 6.514, "c": 6.541}, "sites": [["Nb", "1a", 0, 0, 0], ["Nb", "1c", 0.5, 0.5, 0], ["Nb", "2e", 0, 0.5, 0.5], ["Nb", "2f", 0, 0.5, 0], ["Nb", "8r", 0.2471, 0.2471, 0.2525], ["Fe", "1b", 0, 0, 0.5], ["Pt", "1d", 0.5, 0.5, 0.5]], "relaxed_in": "r²SCAN", "starting_structure": "a calculated one from the Alexandria database"}, "values": {"magnetic_order": "ferromagnetic", "kind_of_order_is_decided_in_this_method": true, "net_moment_μB_per_formula_unit": 0.92, "magnetisation_T": 0.039, "site_moments_μB": {"Nb1": 0.09, "Nb2": -0.12, "Nb3": 0.03, "Nb5": -0.11, "Fe": 2.35}, "spin_polarisation_at_fermi_level_percent": -9, "with_spin_orbit": {"sizes_of_spin_moments_μB": {"Fe": 2.35}, "net_spin_moment_μB_per_formula_unit": 0.71}, "without_it_on_the_same_k_points": {"sizes_of_spin_moments_μB": {"Fe": 2.36}, "net_spin_moment_μB_per_formula_unit": 0.71}, "list_of_orders": [{"order": "parallel spins", "energy_meV_per_magnetic_atom": 0}, {"order": "spins opposed in 1/4 of the Fe–Fe pairs at 6.51 Å and none at 6.54 Å", "energy_meV_per_magnetic_atom": 18.4}, {"order": "spins opposed in half of the Fe–Fe pairs at 6.51 Å and none at 6.54 Å", "energy_meV_per_magnetic_atom": 41}, {"order": "spins opposed in all of the Fe–Fe pairs at 6.51 Å and none at 6.54 Å", "energy_meV_per_magnetic_atom": 52}]}, "ground_state": {"method": "r²SCAN", "program": "dft", "energy_above_hull_meV_per_atom": 29}, "notes_on_the_results": {"notes": ["By their coarse meshes of k-points, the list's energies can be several meV off.", "The polarisation is averaged over about 0.1 eV, and is negative since it favours the minority spin.", "This is the lowest state found from 12 collinear starts. The list's distances and energies, per Fe, are from rougher runs with fewer k-points, on the structure relaxed from parallel spins. With the two compared states relaxed and with the full k-points, the best other state of short period (spins opposed in half of the pairs at 6.51 Å and none at 6.54 Å) lies 34 meV per Fe higher. An order that turns over less often, as with two layers up and two down, or unevenly, as with one spin in four, lies closer to parallel spins, at +18.0 meV per Fe with the full k-points, but isn't counted as the best other state. The list leaves out further states, from +60 up."]}}